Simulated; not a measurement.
{"formula": "Sr8As5Te", "space_group": "I-4", "property": "orbital make-up of the electronic states", "method": {"name": "r²SCAN+rVV10, with Löwdin's projections of the states", "program": "our DFT code", "known_error": "In our tests on 61 crystals, our DFT code and VASP agreed within 0.05 eV on a centre and 1 point on a share nine times in ten, but another choice of orbitals often changes a share by 10 to 60% of itself, and typically moves a centre by 0.1 eV, or by 0.3 for an early metal's d and 0.7 for a metal's p."}, "notes": ["Our DFT code projects the states on free atoms' orbitals, made orthogonal by Löwdin's method, and our own script averages over energy, so counts and shares are approximate.", "A shell's centre is the mean energy of the middle 80% of its filled states, over all its element's atoms, and its marks are the means around their 10% and 90% points. Its count includes its share of the bonds, so a formally empty shell has one too.", "Energies are from the Fermi level, and states are counted down to −17 eV. A shell may have gaps between its marks, so its centre is a mean and needn't be a level. Weight in a distant band can pull a mark far out, and the centre too.", "Densities of states are of both spins, and are converged to about 5%, except beside narrow peaks and in dips. Those at the Fermi level are averaged over about 0.1 eV, so beside a steep edge they take in its tail.", "The rest of the states lies in shells that aren't named, such as most elements' outer s, or in no orbital, as between the atoms. Most metals' empty p shells aren't projected on, so their neighbours' counts and shares take in part of that weight.", "The empty d shell of Sr is projected on for the shares, and not for the counts.", "The d shell of Sr is wide enough to take in part of the neighbours' states, so its weight at the Fermi level can be too high.", "These states are calculated without spin–orbit coupling, which would split Te 5p."], "values": {"filled_shells": {"As 4s": {"electrons_per_atom": 1.8, "centre_eV": -8.98, "lower_mark_eV": -9.2, "upper_mark_eV": -8.8}, "As 4p": {"electrons_per_atom": 4.9, "centre_eV": -0.84, "lower_mark_eV": -1.8, "upper_mark_eV": -0.2}, "Te 5s": {"electrons_per_atom": 1.8, "centre_eV": -10.69, "lower_mark_eV": -10.7, "upper_mark_eV": -10.5}, "Te 5p": {"electrons_per_atom": 5.3, "centre_eV": -2.38, "lower_mark_eV": -2.8, "upper_mark_eV": -1.0}}, "states_at_the_fermi_level_per_eV_per_atom": 0.56, "mean_states_per_eV_per_atom_in_ranges_from_the_fermi_level": {"−1.5 to 0 eV": 1.13, "−0.3 to 0 eV": 1.06, "0 to 0.3 eV": 0.23, "0 to 1.5 eV": 0.049}, "shares_at_the_fermi_level_percent": {"As 4p": 74, "Sr 4d": 21, "Te 5p": 2, "the rest": 3}, "states_at_the_fermi_level_per_eV_per_atom_of_its_element": {"Sr 4d": 0.2, "As 4s": 0.004, "As 4p": 1.16, "Te 5s": 0.005, "Te 5p": 0.17}}, "structure": {"cell": {"a": 9.517, "c": 9.455}, "sites": [["Sr", "8g", 0.0689, 0.3152, 0.9384], ["Sr", "8g", 0.0731, 0.1706, 0.3076], ["As", "2a", 0, 0, 0], ["As", "8g", 0.1281, 0.249, 0.6229], ["Te", "2c", 0, 0.5, 0.25]], "relaxed_in": "r²SCAN+rVV10", "starting_structure": "a calculated one from the Alexandria database"}, "ground_state": {"method": "r²SCAN+rVV10", "program": "our DFT code", "energy_above_hull_meV_per_atom": 10, "magnetic_order": "none"}, "notes_on_the_results": {"notes": ["Within 1.5 eV of the Fermi level the density of states, per eV and atom and averaged over about 0.1 eV, is highest (1.57) at −0.45 eV. It stays above half of that from −1.33 to −0.03 eV. Within 1.5 eV of the Fermi level it is lowest (0.000) at +1.35 eV.", "The remaining notes are on the crystal's structure and ground state.", "The ground state's Fermi level lies about 0.4 eV below a gap of about 1.9 eV, with 1 hole between them for every 14 atoms."]}, "run_times": {"this_property": ["Our DFT code, r²SCAN+rVV10 single point with density of states, 2 runs (14 atoms, 6×6×6 k-mesh, 10×10×10 k-mesh for the density of states): 98 s to 2.0 min each on 16 vCPUs (AMD EPYC).", "Of these, the runs added for the analysis of the shells (methods run: r²SCAN+rVV10) used 26 vCPU-minutes.", "Of these, the runs added for the analysis of the Fermi level (methods run: r²SCAN+rVV10) used 33 vCPU-minutes.", "A calculation may also rest on runs that weren't added for it."]}}